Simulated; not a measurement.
{"formula": "La3AuSiS7", "space_group": "P6_3", "property": "Mössbauer parameters", "of": {"nucleus": "197Au"}, "method": {"name": "r²SCAN", "program": "dft", "known_error": "Those of linear gold(I) were 11 to 38% too small, and those of square-planar gold(III) up to 1.9 mm/s off, most of all where the measured one is near zero."}, "notes": ["Spin–orbit coupling is left out, which can move the gradients at and beside Au. In our tests it moved some heavy elements' by next to nothing, and Bi's in Bi₂Se₃ by over half.", "The remaining notes are on the crystal's structure and ground state.", "The gap in r²SCAN is typically 20 to 30% too narrow, by our tests.", "With spin–orbit coupling a gap in r²SCAN is usually too narrow, so it needn't be nearer the real one than the gap without."], "values": {"sites": {"Au": {"isomer_shift_mm_per_s": null, "quadrupole_splitting_mm_per_s": 3.79, "Vzz_1e21_V_per_m2": 35.7, "asymmetry": 0, "Vzz_axis": "along c"}}}, "structure": {"cell": {"a": 10.446, "c": 5.874}, "sites": [["La", "6c", 0.1219, 0.3585, 0], ["Au", "2a", 0, 0, 0.0223], ["Si", "2b", "1/3", "2/3", 0.4115], ["S", "2b", "1/3", "2/3", 0.7702], ["S", "6c", 0.0879, 0.2636, 0.512], ["S", "6c", 0.1183, 0.5915, 0.2712]], "relaxed_in": "r²SCAN", "starting_structure": "a guess, made by putting other elements into another crystal's structure, and relaxing or resizing it with learned potentials"}, "ground_state": {"method": "r²SCAN", "program": "dft", "energy_above_hull_meV_per_atom": 0, "magnetic_order": "none"}, "notes_on_the_results": {"notes": ["The parameters are for atoms at rest. Velocities are for the γ ray of 77.3 keV. The splitting has the sign of eQVzz, for the ground level's tabulated quadrupole moment Q of +547 mb (Stone, IAEA, INDC(NDS)-0833, 2021).", "At Au the isomer shift comes out as +0.23 mm/s.", "By Löwdin's projections in the DFT code, Au's d orbitals hold 9.65 electrons, and dxy + dx²−y² − (dxz + dyz)/2 − dz² is −0.11, with z along the axis of Vzz. These counts move charge from anions to cations, so they compare only between sites with like neighbours, and to about 0.03 electron. A positive imbalance makes Vzz more positive, but uneven p orbitals, which aren't counted, often outweigh it.", "The isomer shift is against a source in Pt, from the density at the nucleus by a straight line that is fitted to the measured shifts of 12 sites. It misses those by nearly a fifth of their range, so the shift isn't given as a value."]}, "run_times": {"this_property": ["r²SCAN single point with electric field gradients (24 atoms, 112 k-points): 90 s on 4 vCPUs (Intel Xeon).", "r²SCAN single point (24 atoms, 112 k-points): 20 s on 16 vCPUs (AMD EPYC).", "Together these used 11 vCPU-minutes."]}}